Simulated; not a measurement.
{"formula": "PbZr3O8", "space_group": "I-42m", "property": "spin–orbit splittings at the band edges", "method": {"name": "r²SCAN with spin–orbit coupling", "program": "dft", "known_error": "In our tests on 11 semiconductors with no atom heavier than tellurium, r²SCAN's split-off energies were typically 5% under the measured ones (in Carrier and Wei, arXiv:cond-mat/0403409), while its gaps are usually too narrow, and its spin splittings have had only one test against measurement (Sakano et al., arXiv:1205.3005)."}, "notes": ["The bands, and so the gap, were made self-consistent with spin–orbit coupling, with no atom moved.", "Coordinates of k are in the reciprocal axes of the conventional cell.", "The remaining notes are on the crystal's structure and ground state.", "The gap in r²SCAN is typically 20 to 30% too narrow, by our tests."], "values": {"r²SCAN_gap_without_the_coupling_eV": 2.67, "r²SCAN_gap_with_the_coupling_eV": 2.69, "valence_top_at": "zone-boundary point k = (0, 0, 1)", "conduction_bottom_at": "Γ", "valence_spin_splitting_meV": 0, "valence_spin_splitting_coefficient_α_eV_Å": "under 0.05", "conduction_spin_splitting_meV": 0, "conduction_spin_splitting_coefficient_α_eV_Å": "under 0.05"}, "structure": {"cell": {"a": 5.143, "c": 10.653}, "sites": [["Pb", "2a", 0, 0, 0], ["Zr", "2b", 0, 0, 0.5], ["Zr", "4d", 0, 0.5, 0.25], ["O", "8i", 0.2284, 0.2284, 0.3429], ["O", "8i", 0.2474, 0.2474, 0.0982]], "relaxed_in": "r²SCAN", "starting_structure": "a guess, made by putting other elements into another crystal's structure, and relaxing or resizing it with learned potentials"}, "ground_state": {"method": "r²SCAN", "program": "dft", "energy_above_hull_meV_per_atom": 45, "magnetic_order": "none"}, "notes_on_the_results": {"notes": ["Without the coupling, the valence edge at the zone-boundary point k = (0, 0, 1) has three levels within 43 meV. With it, the second pair of levels there lies 51 meV lower than the first, and the third 53 meV lower. The closest fit to one threefold level has a split-off energy of 5.1 meV. That doesn't count as a value, since the fit misses one of the levels by 6.2 meV.", "Without the coupling, the conduction edge isn't a threefold level that lies clear of the other bands, so it gets no split-off energy.", "Spins at the valence edge: the band's two branches lie within 1 meV of each other. Near the zone-boundary point k = (0, 0, 1) they have no splitting that is linear in k, or one with a coefficient under 0.05 eV Å.", "Spins at the conduction edge: the band's two branches lie within 1 meV of each other. Near Γ they have no splitting that is linear in k, or one with a coefficient under 0.05 eV Å."]}, "run_times": {"this_property": ["r²SCAN+SOC single point with band energies (12 atoms, 75 k-points, with a search for the band edges over many further k-points): 60 s on 16 vCPUs (Intel Xeon)."]}}